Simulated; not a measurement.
{"formula": "Cs2Tl2Sb", "space_group": "C2/c", "property": "electric field gradients and quadrupole couplings", "method": {"name": "r²SCAN+rVV10", "program": "dft", "known_error": "These runs use the DFT code's usual PAW data, as the ground state did."}, "notes": ["The gradients are for atoms at rest. Vzz is the tensor's principal value of largest size. A coupling is the size of eQVzz/h, for the isotope's tabulated quadrupole moment Q (Stone, IAEA, INDC(NDS)-0833, 2021).", "Spin–orbit coupling is left out, which can move the gradients at and beside Tl and Sb. In our tests it moved some heavy elements' by next to nothing, and Bi's in Bi₂Se₃ by over half.", "We haven't compared a gradient at Tl with measurement, so the known error doesn't cover it.", "The gradients are those of the magnetic state, whose order, uneven filling of the orbitals or slight distortion can give a site a gradient or an asymmetry that the structure's symmetry forbids. Where it makes a site's atoms differ, the largest is given. An NQR line leaves out the hyperfine field of that order, which would split it.", "The remaining notes are on the crystal's structure and ground state.", "r²SCAN+rVV10 can give a metal moments that are too large, or that the real one lacks, and can choose the wrong order."], "caution": "Some of these results are doubtful; see the notes after them.", "structure": {"cell": {"a": 13.156, "b": 8.081, "c": 8.385, "beta": 109.52}, "sites": [["Cs", "8f", 0.1738, 0.0649, 0.1454], ["Tl", "8f", 0.0865, 0.3699, 0.4409], ["Sb", "4e", 0, 0.6953, 0.25]], "relaxed_in": "r²SCAN+rVV10", "starting_structure": "a calculated one from the Alexandria database"}, "values": {"sites": {"Cs": {"Vzz_1e21_V_per_m2": -2.64, "asymmetry": 0.87, "isotope": "133Cs", "quadrupole_coupling_size_MHz": 0.219, "highest_NQR_line_MHz": 0.043}, "Tl": {"Vzz_1e21_V_per_m2": 14.5, "asymmetry": 0.6}, "Sb": {"Vzz_1e21_V_per_m2": 15.3, "asymmetry": 0.93, "Vzz_axis": "along c", "isotope": "121Sb", "quadrupole_coupling_size_MHz": 200, "highest_NQR_line_MHz": 53.6}}}, "ground_state": {"method": "r²SCAN+rVV10", "program": "dft", "energy_above_hull_meV_per_atom": 33, "magnetic_order": "antiferromagnetic"}, "notes_on_the_results": {"notes": ["By Löwdin's projections in the DFT code, Sb's p orbital along the axis of Vzz holds 1.05 electrons, and the two across it 1.23 each on average. These counts move charge from anions to cations, so they compare only between sites with like neighbours, and to about 0.03 electron. In our tests an imbalance of under 0.2 electron followed the gradient poorly.", "At Cs and Tl, a coarser mesh of k-points may change the gradient by up to a quarter, or by 0.04 × 10²¹ V/m² where it is small.", "Where the asymmetry is near 1, Vzz's sign and axis say little.", "The remaining notes are on the crystal's structure and ground state.", "The ground state's bands, in r²SCAN+rVV10, touch or overlap only slightly, and that functional can close a real gap.", "Spin–orbit coupling takes the ground state's density of states at the Fermi level from 0.07 to 0.17 per eV per atom."]}, "run_times": {"this_property": ["r²SCAN+rVV10 single point with electric field gradients (10 atoms, 980 k-points, spin-polarised): 2.6 min on 16 vCPUs (Intel Xeon).", "r²SCAN+rVV10 single point with electric field gradients on a coarser k-mesh as a check (10 atoms, 480 k-points, spin-polarised): 2.2 min on 16 vCPUs (Intel Xeon).", "r²SCAN+rVV10 single point (10 atoms, 245 k-points, spin-polarised): 2.9 min on 16 vCPUs (Intel Xeon).", "Together these used 2.0 vCPU-hours."]}}